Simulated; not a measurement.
{"formula": "RhPt8Al2", "space_group": "C2/m", "property": "orbital make-up of the electronic states", "method": {"name": "r²SCAN, with Löwdin's projections of the states", "program": "our DFT code", "known_error": "In our tests on 61 crystals, our DFT code and VASP agreed within 0.05 eV on a centre and 1 point on a share nine times in ten, but another choice of orbitals often changes a share by 10 to 60% of itself, and typically moves a centre by 0.1 eV, or by 0.3 for an early metal's d and 0.7 for a metal's p."}, "notes": ["Our DFT code projects the states on free atoms' orbitals, made orthogonal by Löwdin's method, and our own script averages over energy, so counts and shares are approximate.", "A shell's centre is the mean energy of the middle 80% of its filled states, over all its element's atoms, and its marks are the means around their 10% and 90% points. Its count includes its share of the bonds, so a formally empty shell has one too.", "Energies are from the Fermi level, and states are counted down to −12 eV, or −17 for Al 3p. A shell may have gaps between its marks, so its centre is a mean and needn't be a level. Weight in a distant band can pull a mark far out, and the centre too.", "Densities of states are of both spins, and are converged to about 5%, except beside narrow peaks and in dips. Those at the Fermi level are averaged over about 0.1 eV, so beside a steep edge they take in its tail.", "The rest of the states lies in shells that aren't named, such as most elements' outer s, or in no orbital, as between the atoms. Most metals' empty p shells aren't projected on, so their neighbours' counts and shares take in part of that weight.", "These states are calculated without spin–orbit coupling, which would split Pt 5d."], "values": {"filled_shells": {"Rh 4d": {"electrons_per_atom": 8.3, "centre_eV": -2.32, "lower_mark_eV": -5.3, "upper_mark_eV": -0.4}, "Pt 5d": {"electrons_per_atom": 9.0, "centre_eV": -3.54, "lower_mark_eV": -6.1, "upper_mark_eV": -0.9}, "Al 3p": {"electrons_per_atom": 2.2, "centre_eV": -5.04, "lower_mark_eV": -8.2, "upper_mark_eV": -1.5}}, "states_at_the_fermi_level_per_eV_per_atom": 0.86, "mean_states_per_eV_per_atom_in_ranges_from_the_fermi_level": {"−1.5 to 0 eV": 1.02, "−0.3 to 0 eV": 0.86, "0 to 0.3 eV": 0.71, "0 to 1.5 eV": 0.45}, "shares_at_the_fermi_level_percent": {"Pt 5d": 72, "Rh 4d": 17, "Al 3p": 3, "the rest": 8}, "states_at_the_fermi_level_per_eV_per_atom_of_its_element": {"Rh 4d": 1.65, "Pt 5d": 0.84, "Al 3p": 0.15}}, "structure": {"cell": {"a": 13.954, "b": 3.929, "c": 6.234, "beta": 107.51}, "sites": [["Rh", "2a", 0, 0, 0], ["Pt", "4i", 0.0995, 0, 0.4602], ["Pt", "4i", 0.1782, 0, 0.9241], ["Pt", "4i", 0.35, 0, 0.7852], ["Pt", "4i", 0.4537, 0, 0.2698], ["Al", "4i", 0.2783, 0, 0.3477]], "relaxed_in": "r²SCAN", "starting_structure": "a calculated one from the Alexandria database"}, "ground_state": {"method": "r²SCAN", "program": "our DFT code", "energy_above_hull_meV_per_atom": 58, "magnetic_order": "none"}, "notes_on_the_results": {"notes": ["Within 1.5 eV of the Fermi level the density of states, per eV and atom and averaged over about 0.1 eV, is highest (1.20) at the lower end of that range. Within 1.5 eV of the Fermi level it is lowest (0.32) at the upper end of that range."]}, "run_times": {"this_property": ["Our DFT code, r²SCAN single point with density of states (11 atoms, 600 k-points, 3,179-point k-mesh for the density of states): 46 s on 16 vCPUs (AMD EPYC)."]}}